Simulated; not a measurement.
{"formula": "NaPaSe2", "space_group": "R-3m", "property": "Bader charges", "method": {"name": "r²SCAN+rVV10, with Bader's analysis of the density", "program": "our DFT code", "known_error": "In our tests on over 100 crystals, our DFT code's and VASP's mean charges of an element differed by 0.01 e in the median, and by about 0.3 e at most, in perchlorates, where our DFT code's match a calculation with all the electrons."}, "notes": ["A Bader charge is not an oxidation state: in a salt it's usually smaller, and in an alloy it also counts how the atoms share the space.", "Our own script averages the atoms' charges, and gives any maximum of the density on a bond between two like atoms of a non-metal or metalloid to those atoms.", "Electrons between the atoms, as in an electride, count as an atom's unless the density has a maximum there.", "The values leave out spin–orbit coupling.", "The remaining notes are on the crystal's structure and ground state.", "Few compounds of Pa have been made, so a missing competing phase is likelier than usual.", "A partly filled 5f shell has several states in r²SCAN, and a calculation can end in one that is up to 0.1 eV per atom above the lowest, with another gap and another ranking of the magnetic orders.", "r²SCAN puts the filled 5f levels of protactinium too high and the empty ones too low, which can close a gap.", "r²SCAN+rVV10 can give a metal moments that are too large, or that the real one lacks, and can choose the wrong order."], "caution": "The crystal's structure or ground state is in some doubt; see the notes after the results.", "structure": {"cell": {"a": 4.049, "c": 21.441}, "sites": [["Na", "3a", 0, 0, 0], ["Pa", "3b", 0, 0, 0.5], ["Se", "6c", 0, 0, 0.2483]], "relaxed_in": "r²SCAN+rVV10", "starting_structure": "a calculated one from the Open Quantum Materials Database"}, "values": {"mean_charges_e": {"Na": 0.86, "Pa": 1.82, "Se": -1.34}, "mean_basin_volumes_Å3": {"Na": 9.2, "Pa": 22.6, "Se": 34.8}}, "ground_state": {"method": "r²SCAN+rVV10", "program": "our DFT code", "energy_above_hull_meV_per_atom": 32, "magnetic_order": "antiferromagnetic"}, "notes_on_the_results": {"notes": ["The remaining notes are on the crystal's structure and ground state.", "The ground state's moments on protactinium are the spins alone, without the orbital moments that spin–orbit coupling brings. The real moments on protactinium, and their order, may be quite different, or they may vanish.", "A distortion to a lower symmetry strains the crystal by up to 1.3%, which is averaged out in the structure that is given.", "Spin–orbit coupling takes the ground state's density of states at the Fermi level from 0.41 to 0.58 per eV per atom. So large a change may come from a sharp peak, and is then unreliable."]}, "run_times": {"this_property": ["Our DFT code, r²SCAN+rVV10 single point with Bader charges (8 atoms, 432 k-points, spin-polarised): 51 s on 16 vCPUs (Intel Xeon)."]}}